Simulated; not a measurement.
{"formula": "MnCO3", "space_group": "R-3c", "property": "lattice thermal conductivity", "of": {"temperature_K": 600}, "method": {"name": "the phonons' Boltzmann equation with three-phonon, four-phonon and isotope scattering but none by spins, and wave-like tunnelling between branches, on forces from r²SCAN+U", "program": "The DFT code, phono3py 4.13 and FourPhonon 1.3, with our own scripts for the force constants", "known_error": "In our test of r²SCAN near 300 K on 44 crystals that are bonded in three dimensions, it lay typically 13% above single crystals' measured values and 50% above polycrystals', and one in ten was off by a factor of 2. None of those was a metal or a magnet, or held hydrogen."}, "notes": ["The conductivity is a mean over directions, for the perfect lattice as it is at 0 K, whether or not that survives to this temperature.", "The force constants were fitted to the forces in 96 randomly displaced supercells, with Born charges found by perturbation theory with PBEsol+U, on the crystal as relaxed in that, with a U of 3.9 eV on Mn.", "The forces are those of the antiferromagnetic state that was calculated, at 0 K. Heat that the spins carry is left out, and so is their scattering of phonons. That scattering would lower the lattice's part, above all where the spins are disordered. In our test at 300 K, MnF₂, MnO and MnTe, and NiO and Fe₂O₃ with a U, came out at 0.7 to 1.4 times their measured conductivities, but Cr₂O₃ at 3.4 times.", "The strongest bonds set the cubic forces' share, which says little of a loosely held atom.", "The carriers' medians are weighted by the heat that each mode carries, and that of the free path needn't be the product of the other two. These medians follow whichever modes still carry the heat, so more scattering can raise them.", "Branches are counted from the lowest at each wavevector.", "The phonons' mesh has 1,089 wavevectors, and a listed mode's share of the heat is that of all its equivalent wavevectors together. The modes nearest Γ also stand for the longer waves that the mesh misses, so their shares, and those of the lowest frequencies, depend on the mesh. The four-phonon rates are sampled at random, so the lifetime and share of a mode that is scattered mostly that way can be far off.", "Tunnelling between branches is in the conductivity, and is left out of the shares of the heat and of the medians.", "The grains' walls are taken to scatter every phonon. The values by axis within one grain have the bulk crystal's tunnelling.", "The heat capacity and the diffusivity too are the vibrations' alone.", "Wavevectors q are in the reciprocal axes of the conventional cell.", "The remaining notes are on the crystal's structure and ground state.", "In our tests on oxides of divalent Mn or Ni, the gap in r²SCAN with a U was mostly too narrow, by up to 1.8 eV.", "r²SCAN+U can choose the wrong magnetic order, or give one to a crystal that really has none."], "caution": "Some of these results are doubtful; see the notes after them.", "structure": {"cell": {"a": 4.788, "c": 15.629}, "sites": [["Mn", "6b", 0, 0, 0], ["C", "6a", 0, 0, 0.25], ["O", "18e", 0.2686, 0, 0.25]], "relaxed_in": "r²SCAN+U (U = 1.7 eV on Mn)", "starting_structure": "a measured one from the Crystallography Open Database"}, "values": {"conductivity_W_per_m_K": 3.4, "conductivity_by_axis_W_per_m_K": {"a": 3.4, "b": 3.4, "c": 3.2}, "isotopically_pure_conductivity_W_per_m_K": 3.4, "conductivity_in_100_nm_grains_W_per_m_K": 3.0, "conductivity_by_axis_within_one_100_nm_grain_W_per_m_K": {"a": 3.1, "b": 3.1, "c": 2.7}, "frequency_below_which_heat_is_carried_in_100_nm_grains_cm-1": {"50%": 103, "90%": 237}, "percent_of_heat_by_the_lowest_three_branches_in_100_nm_grains": 66, "lattice_thermal_diffusivity_mm2_per_s": 1.0, "isochoric_heat_capacity_MJ_per_m3_K": 3.32, "heat_carriers": {"median_free_path_nm": 6.5, "median_speed_km_per_s": 3.1, "median_lifetime_ps": 1.8, "percent_of_heat_capacity_that_carries_half_the_heat": 1.9}, "frequency_below_which_heat_is_carried_cm-1": {"50%": 95, "90%": 226}, "percent_of_heat_by_frequency_cm-1": {"0 to 50": 21, "50 to 100": 31, "100 to 150": 22, "150 to 200": 11, "200 to 250": 7, "250 to 300": 2, "300 to 350": 1, "over 350": 5}, "percent_of_heat_by_branch": {"1": 25, "2": 22, "3": 23, "4": 5, "5": 3, "6": 2, "7 to 30": 20}, "modes_that_carry_the_most_heat": [{"branch": 3, "at": "q = (0, 0, 1/3)", "equivalent_wavevectors": 2, "frequency_cm-1": 41, "speed_km_per_s": 5.7, "lifetime_ps": 26, "percent_of_heat": 4.1}, {"branch": 2, "at": "q = (1/11, 0, 0)", "equivalent_wavevectors": 6, "frequency_cm-1": 29, "speed_km_per_s": 4.1, "lifetime_ps": 16, "percent_of_heat": 3.7}, {"branch": 3, "at": "q = (1/11, 0, 0)", "equivalent_wavevectors": 6, "frequency_cm-1": 56, "speed_km_per_s": 7.5, "lifetime_ps": 4.4, "percent_of_heat": 3.4}, {"branch": 2, "at": "q = (1/11, 0, 1/3)", "equivalent_wavevectors": 6, "frequency_cm-1": 32, "speed_km_per_s": 3.2, "lifetime_ps": 19, "percent_of_heat": 2.4}, {"branch": 3, "at": "q = (0, 1/11, 1/3)", "equivalent_wavevectors": 6, "frequency_cm-1": 64, "speed_km_per_s": 6.2, "lifetime_ps": 4.5, "percent_of_heat": 2.1}, {"branch": 1, "at": "q = (1/11, 0, 1/3)", "equivalent_wavevectors": 6, "frequency_cm-1": 32, "speed_km_per_s": 3.1, "lifetime_ps": 16, "percent_of_heat": 1.9}, {"branch": 1, "at": "q = (1/11, 0, 0)", "equivalent_wavevectors": 6, "frequency_cm-1": 24, "speed_km_per_s": 3.4, "lifetime_ps": 11, "percent_of_heat": 1.8}, {"branch": 1, "at": "q = (0, 1/11, 1/3)", "equivalent_wavevectors": 6, "frequency_cm-1": 36, "speed_km_per_s": 3.5, "lifetime_ps": 12, "percent_of_heat": 1.8}], "heat_capacity_weighted_anharmonic_linewidth_percent_of_frequency": 3.8, "that_linewidth_without_four_phonon_scattering_percent": 2.4, "cubic_forces_at_classical_thermal_displacements_percent_of_harmonic": 18, "four_phonon_percent_of_heat_carrying_phonons_scattering": 20, "tunnelling_percent_of_conductivity": 16}, "ground_state": {"method": "r²SCAN+U", "program": "dft", "energy_above_hull_meV_per_atom": 0, "magnetic_order": "antiferromagnetic"}, "notes_on_the_results": {"notes": ["The conductivity would be 49% higher without four-phonon scattering, and 1% higher in the relaxation-time approximation. The rise without four-phonon scattering is more than those collisions' share suggests, partly since it rests on modes with little other scattering, which are sampled coarsely.", "Our own correction for the longest sound waves, which phono3py's mesh samples poorly, gives 9% of the conductivity.", "Tunnelling isn't calculated again for the mean values without four-phonon scattering, with one isotope of each element and in grains, but is held at 0.52 W/(m K).", "By the fitted force constants, the lowest optical mode at Γ is 149 cm⁻¹, with 62% of its kinetic energy on O and 33% on Mn; and the lowest mode of the waves that double the cell, at q = (0, 0, 3/2), is 105 cm⁻¹, moving the atoms mostly perpendicular to c, with 51% of its kinetic energy on Mn and 40% on O.", "A separate calculation of its harmonic spectrum, by frozen waves, found no imaginary mode at its own wavevectors."]}, "run_times": {"this_property": ["Drawing of randomly displaced supercells: 1 s on 4 vCPUs (AMD EPYC).", "r²SCAN+U single point, 90 runs (spin-polarised): from 8 s (50 atoms, 6 k-points) to 20 s (40 atoms, 12 k-points) on 16 vCPUs (AMD EPYC), summing to 19 min.", "r²SCAN+U single point, 10 runs (30 atoms, spin-polarised): from 13 s to 19 s (both of those: 12 k-points) on 4 vCPUs (AMD EPYC), summing to 2.7 min.", "PBEsol+U single point, 2 runs (10 atoms, spin-polarised): 6 s (108 k-points) and 12 s (432 k-points) on 4 vCPUs (AMD EPYC).", "PBEsol+U relaxation (10 atoms, 108 k-points, spin-polarised, 6 steps): 11 s on 4 vCPUs (AMD EPYC).", "PBEsol+U single point with band energies (10 atoms, 432 k-points, bands at 141 k-points, spin-polarised): 7 s on 16 vCPUs (AMD EPYC).", "PBEsol+U single point with band energies (10 atoms, 432 k-points, bands at 40 k-points, spin-polarised): 16 s on 4 vCPUs (AMD EPYC).", "PBEsol+U DFPT permittivity and Born charges with their ground state (10 atoms, 108 k-points, spin-polarised): 40 s on 16 vCPUs (AMD EPYC).", "phono3py and FourPhonon, phonon Boltzmann transport with three-phonon scattering and randomly sampled four-phonon processes, after a fit of force constants to given forces (10 atoms, 1,089 three-phonon q-points): 4.8 min on 16 vCPUs (AMD EPYC).", "Together these used 6.8 vCPU-hours."]}}